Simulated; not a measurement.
{"formula": "Li6V2OF11", "space_group": "P1", "property": "relaxed structure and formation energy", "method": {"name": "r²SCAN+U (U = 1 eV on V)", "program": "dft", "known_error": "On oxides and halides with a U in our tests, it missed measured formation enthalpies by 0.03 eV per atom and volumes by 1% on average. Its competing phases and elements may have used any of our builds. Put on one zero, their energies agreed within 0.13 meV per atom in nine of ten, but about one magnetic run in fifty ended in another state."}, "notes": ["A learned potential took the relaxation's first steps, and DFT finished it. No distortion of lower symmetry was looked for, except any that an order of spins or orbitals brings, so the crystal may be unstable against one.", "The hull is built from a list of measured and predicted phases of these elements, in the same method. Most of those were relaxed by a learned potential and then loosely by DFT, which in a few left the potential's cell as it was.", "The energies of the metals with a U, and of O₂, F₂ and Cl₂, each have a shift that is fitted to measured formation enthalpies.", "In our tests on fluorides of Cr and Co, the method favoured the metal's higher valence by about 0.2 eV per metal atom, which bears on the energy above the hull.", "A label such as Li1 counts that element's sites, in the structure's order.", "The formation energy is relative to bcc Li, V's fitted energy, O₂'s fitted energy and F₂'s fitted energy.", "In our tests on five chlorides and bromides, the gap in r²SCAN with a U was up to 1.5 eV too narrow. We have tested no fluoride, whose gap may be several eV too narrow.", "r²SCAN+U can choose the wrong magnetic order, or give one to a crystal that really has none."], "caution": "Some of these results are doubtful; see the notes after them.", "structure": {"cell": {"a": 4.989, "b": 5.367, "c": 8.615, "alpha": 74.13, "beta": 89.45, "gamma": 62.81}, "sites": [["Li", "1a", 0, 0, 0], ["Li", "1a", 0.0826, 0.8461, 0.3588], ["Li", "1a", 0.3006, 0.4491, 0.7686], ["Li", "1a", 0.6055, 0.8412, 0.8812], ["Li", "1a", 0.766, 0.4642, 0.2809], ["Li", "1a", 0.8575, 0.3017, 0.6416], ["V", "1a", 0.315, 0.3626, 0.1315], ["V", "1a", 0.5492, 0.9249, 0.5254], ["O", "1a", 0.2848, 0.1593, 0.3116], ["F", "1a", 0.2737, 0.1651, 0.987], ["F", "1a", 0.2869, 0.1347, 0.6566], ["F", "1a", 0.3389, 0.6389, 0.9321], ["F", "1a", 0.3397, 0.6455, 0.2242], ["F", "1a", 0.3708, 0.668, 0.5599], ["F", "1a", 0.7261, 0.1471, 0.8196], ["F", "1a", 0.7554, 0.1632, 0.1605], ["F", "1a", 0.776, 0.14, 0.4771], ["F", "1a", 0.8336, 0.6581, 0.4179], ["F", "1a", 0.8381, 0.6463, 0.7231], ["F", "1a", 0.8869, 0.6337, 0.0802]], "relaxed_in": "r²SCAN+U (U = 1 eV on V)", "before_relaxation": {"source": "a calculated one from the Materials Project", "space_group": "P1", "cell": {"a": 5.124, "b": 5.507, "c": 8.8, "alpha": 74.02, "beta": 89.37, "gamma": 62.54}, "sites": [["Li", "1a", 0, 0, 0], ["Li", "1a", 0.0813, 0.8398, 0.3616], ["Li", "1a", 0.2989, 0.4477, 0.7633], ["Li", "1a", 0.606, 0.8435, 0.8796], ["Li", "1a", 0.7646, 0.4598, 0.2816], ["Li", "1a", 0.8567, 0.2963, 0.6388], ["V", "1a", 0.3142, 0.3602, 0.1297], ["V", "1a", 0.5469, 0.9249, 0.5241], ["O", "1a", 0.2776, 0.1585, 0.3092], ["F", "1a", 0.277, 0.1597, 0.988], ["F", "1a", 0.2859, 0.1353, 0.6572], ["F", "1a", 0.3347, 0.6325, 0.933], ["F", "1a", 0.3348, 0.6411, 0.222], ["F", "1a", 0.3632, 0.6716, 0.5594], ["F", "1a", 0.7262, 0.1461, 0.8195], ["F", "1a", 0.749, 0.1606, 0.1595], ["F", "1a", 0.772, 0.1419, 0.4744], ["F", "1a", 0.8285, 0.6565, 0.4176], ["F", "1a", 0.8317, 0.649, 0.7207], ["F", "1a", 0.8881, 0.6259, 0.0791]]}}, "values": {"formation_energy_eV_per_atom": -3.125, "energy_above_hull_meV_per_atom": 11, "band_gap_eV": 1.6, "gap_is_direct": true, "least_direct_gap_eV": 1.6, "density_g_per_cm3": 3.13, "volume_Å3_per_atom": 9.78, "magnetic_order": "ferromagnetic", "kind_of_order_is_decided_in_this_method": false, "net_moment_μB_per_formula_unit": 3.0, "dimensions_of_bonding": 3, "is_polar": true, "nearest_neighbours_Å": {"V–O": 1.69, "Li–F": 1.8, "V–F": 1.89}, "neighbours": {"Li1, Li3, Li4 and Li6": "6 F at 1.80 to 2.31 Å [LiF₆ octahedron, uneven bonds, angles 69 to 115°]", "Li2 and Li5": "5 F at 1.88 to 2.16 Å and 1 O at 2.28 to 2.31 Å [LiF₅O octahedron, uneven bonds, angles 77 to 106°]", "V1": "1 O at 1.69 Å and 5 F at 1.91 to 1.98 Å [VOF₅ octahedron, uneven bonds, angles 80 to 102°]", "V2": "5 F at 1.89 to 1.97 Å and 1 O at 1.99 Å [VF₅O octahedron, angles 84 to 98°]", "O": "2 V at 1.69 and 1.99 Å (135° apart) and 2 Li at 2.28 and 2.31 Å", "F1, F3, F7, F8 and F10": "1 V at 1.91 to 1.98 Å and 3 Li at 1.93 to 2.19 Å", "F2": "1 V at 1.89 Å and 3 Li (1 at 1.90, 1 at 2.19 and 1 at 2.20 Å)", "F4, F9 and F11": "3 Li (2 at 1.88 to 1.95 and 1 at 2.22 to 2.31 Å) and 1 V at 1.92 to 1.95 Å", "F5": "1 V at 1.92 Å and 3 Li (1 at 1.97, 1 at 1.99 and 1 at 2.27 Å)", "F6": "4 Li at 1.80 to 1.95 Å"}, "shortest_distances_of_other_pairs_Å": {"Li–Li": 2.77, "Li–V": 2.84, "V–V": 3.41}, "lowest_mixture_of_other_formulas": [{"formula": "Li3VF6", "space_group": "C2/c", "share_of_atoms": 0.5, "formation_energy_eV_per_atom": -3.204, "structure_is_from": "the Materials Project"}, {"formula": "LiVOF3", "space_group": "Pc", "share_of_atoms": 0.3, "formation_energy_eV_per_atom": -2.991, "structure_is_from": "Alexandria"}, {"formula": "LiF", "space_group": "Fm-3m", "share_of_atoms": 0.2, "formation_energy_eV_per_atom": -3.182, "structure_is_from": "the Materials Project"}], "energy_above_that_mixture_meV_per_atom": 11}, "notes_on_the_results": {"notes": ["Through their 6 F, Li1 and Li6 each share a face with 1 V, edges with 3 Li, and corners with 7 Li (Li–F–Li 111 to 135°) and 2 V. Through their 1 O and 5 F, Li2 and Li5 each share a face with 1 Li, edges with 1 Li and 2 V, and corners with 6 Li (Li–F–Li 119 to 135°) and 3 V. Through their 6 F, Li3 and Li4 each share a face with 1 Li, edges with 2 Li and 1 V, and corners with 6 Li (Li–F–Li 116 to 135°) and 3 V. Through its 1 O and 5 F, each V shares a face with 1 Li, edges with 3 Li, and corners with 8 Li and 1 V (V–O–V 135°).", "No other structure of this formula was found to lie lower.", "The magnetic order is undecided, since the lowest states are too close to rank with confidence.", "Occupations of the d shells' natural orbitals, out of 1 for each spin, with U = 1 eV on V: V1, majority 0.99, 0.35, 0.33, 0.25, 0.22 and minority 0.29, 0.21, 0.18, 0.17, 0.09; V2, majority 0.97, 0.95, 0.23, 0.20, 0.12 and minority 0.19 × 2, 0.10, 0.08, 0.07.", "The electrons with a U may settle in several states, and this is the lowest that a search found in this cell.", "The band gap is direct, at the zone-boundary point k = (0.5, 0, −0.5). Both edges of the gap belong to the majority spin. Here k is in the reciprocal axes of the conventional cell."]}, "run_times": {"relaxation_and_ground_state": ["The learned potential PET-OMat, first guess at the structure, which DFT may not use (20 atoms): 11 s on 4 vCPUs (AMD EPYC).", "r²SCAN+U single point, 28 runs (spin-polarised): from 17 s (20 atoms, 72 k-points, light settings) to 5.2 min (80 atoms, 64 k-points) on 16 vCPUs (Intel Xeon), summing to 25 min.", "r²SCAN+U single point, 3 runs (20 atoms, light settings): from 33 s to 47 s (both of those: 32 k-points, spin-polarised) on 4 vCPUs (Intel Xeon), summing to 1.9 min.", "r²SCAN+U search for the lowest filling of the orbitals, 2 runs (20 atoms, 18 k-points, spin-polarised, light settings): 66 s to 12 min each on 4 vCPUs (Intel Xeon).", "r²SCAN+U relaxation, 7 runs (spin-polarised): from 59 s (40 atoms, 36 k-points, 8 steps) to 4.7 min (80 atoms, 18 k-points, 7 steps) on 16 vCPUs (Intel Xeon), summing to 15 min.", "r²SCAN+U single point with band energies, 2 runs (20 atoms, 256 k-points, spin-polarised): 60 s (bands at 68 k-points) and 1.7 min (bands at 192 k-points) on 16 vCPUs (Intel Xeon).", "Together these used 12 vCPU-hours."]}}